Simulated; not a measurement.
{"formula": "La2CuInSe4", "space_group": "Cmcm", "property": "lattice thermal conductivity", "of": {"temperature_K": 300}, "method": {"name": "harmonic phonons by finite displacements in r²SCAN+rVV10", "program": "Our DFT code for the forces and phonopy 4.13 for the interpolation, with our own scripts for the force constants and sums", "known_error": "In our tests of r²SCAN, 11 of 136 crystals with a measured structure had an imaginary mode, and in 7 crystals whose lowest mode was at 20i to 73i cm⁻¹, VASP's lay within 9 cm⁻¹ of it."}, "notes": ["Wavevectors q are in the reciprocal axes of the conventional cell.", "The remaining notes are on the crystal's structure and ground state.", "r²SCAN+rVV10 puts Cu's and Ag's filled d levels too high, so such a compound's gap is typically 0.6 to 1.1 eV too narrow, and can close."], "values": {"conductivity_W_per_m_K": null}, "structure": {"cell": {"a": 4.247, "b": 14.494, "c": 14.606}, "sites": [["La", "8f", 0, 0.3649, 0.0628], ["Cu", "4c", 0, 0.8403, 0.25], ["In", "4c", 0, 0.107, 0.25], ["Se", "4a", 0, 0, 0], ["Se", "4c", 0, 0.4354, 0.25], ["Se", "8f", 0, 0.2668, 0.6197]], "relaxed_in": "r²SCAN+rVV10", "starting_structure": "a calculated one from the Open Quantum Materials Database"}, "ground_state": {"method": "r²SCAN+rVV10", "program": "our DFT code", "energy_above_hull_meV_per_atom": 115, "magnetic_order": "none"}, "notes_on_the_results": {"notes": ["No conductivity was calculated, since the Boltzmann equation needs every phonon to be real.", "There are imaginary modes at 2 of the 6 wavevectors that were calculated. The lowest calculated mode is 18i cm⁻¹ at q = (1/2, 1/2, 0). It has 75% of its kinetic energy on In and 25% on Se, and moves the atoms mostly along c. In moves furthest. So the crystal would probably distort at 0 K, unless zero-point motion prevents it. Heat can make such a structure stable, which harmonic phonons can't show."]}, "run_times": {"this_property": ["Our DFT code, r²SCAN+rVV10 single point, 71 runs: from 34 s (16 atoms, 128 k-points) to 4.5 min (32 atoms, 64 k-points) on 16 vCPUs (Intel Xeon), summing to 2.8 h.", "Our DFT code, r²SCAN DFPT permittivity and Born charges with their ground state (16 atoms, 80 k-points, further k-points of its own for the field's response): 2.0 min on 16 vCPUs (Intel Xeon).", "phonopy, phonon spectrum and thermal properties from given force constants (16 atoms): 3 s on 4 vCPUs (AMD EPYC).", "phonopy, phonon density of states from given force constants (16 atoms): 2 s on 4 vCPUs (AMD EPYC).", "Together these used 45 vCPU-hours."]}}